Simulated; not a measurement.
{"property": "binding energies and charge levels of a defect pair", "host": "wurtzite GaN", "formula": "GaN", "space_group": "P6_3mc", "defect": "Al on a site of Ga next to Mn on a site of Ga", "symbol": "Al_Ga–Mn_Ga", "method": "The defects' values and the gaps are calculated by DFT, and not measured. The main ones are the hybrid HSE06's, with r²SCAN's beside them where those were obtained. The program is the DFT code, a plane-wave PAW code, at 420 eV, with one mean-value k-point in each supercell. In every functional the cell is held at r²SCAN's lattice, and the host's sites and the distances between them are r²SCAN's. At each charge r²SCAN relaxed many starts in the small cell (sites, bonds made or broken, spins and random moves), and the best of those in the main cell. HSE06 then relaxed the best few at the charges that might be stable, with further starts where a carrier might settle on one atom. Charged cells have Kumagai and Oba's correction (Phys. Rev. B 89, 195205), by our own code, with the static permittivity. Band edges are the perfect crystal's in the same functional, a hybrid's from a coarse mesh plus r²SCAN's change to a fine one, and they aren't shifted to the measured gap. As a check of the size, r²SCAN's lowest structures were relaxed again in the large cell. There is no spin–orbit coupling, dispersion term or vibrational energy. Each run's spin is collinear and fixed. Open shells with no net spin were tried only on dangling bonds in a covalent crystal, or where some moments had turned over by themselves. Holes on separate anions were mostly tried only with parallel spins, so their net spin is undecided.", "known_error": "Against 60 measured levels of pairs, most of them in Si and none a deep one in an oxide, this method's HSE06 missed by 0.09 eV on average and by at most 0.42, so close levels or spins may be in the wrong order, and 14 of the 60 came out metastable or at or beyond a band's edge. Against 18 measured binding energies HSE06 missed by 0.21 eV on average and by at most 0.74, nearly always binding too strongly. Other functionals' values weren't checked against measurements. Levels in wide-gap oxides and nitrides are probably less sure, since they move with the share of exact exchange. The large cell moved about 95% of r²SCAN's levels and bindings by 0.09 eV or less, though it tends to move a layered host's further. Searching 61 defects again, with three times the random moves, found a lower state in HSE06 for 5 of them, by 0.2 to 0.5 eV, and at 7 of 183 stable charges.", "definitions": "The two parts are nearest neighbours of their kinds of site, and an interstitial lies beside its partner or on an atom beside it. A binding energy is the separate parts' energy less the pair's, so it's positive where they attract. At a fixed charge the parts share it in the cheapest way that their counted states allow, which may leave a hole (h⁺) or an electron (e⁻) to the crystal. At a given Fermi level each has its own stable charge, and electrons come and go at that level. A neutral defect is the lowest of its neutral state and its charged ones with their carriers given to the crystal, at the band's edge or self-trapped. Each charge has the lowest sites, shape and spin that were found for it, so a level may join states on unlike sites. Levels are thermodynamic. Stable charges, structures and unlabelled values are HSE06's. A level at or just beyond an edge is of a localised state, and may lie inside the real gap, above all where HSE06's is too narrow. Another functional's values are for the same charges, from its own valence band, and may lie outside its own gap. They're left out where no such state was obtained in it, or its lowest isn't counted. A state isn't counted if a carrier has over 30% of its weight spread on the far half of the atoms, so shallow, hydrogen-like levels are missing, and such a donor or acceptor shows as charged across the gap. Nor is one in which the host breaks down at an extreme charge, by joining its anions with more holes than the parts bring or by further atoms leaving their sites, though most that have a milder charge's shape do count, as do most pairs with v_O at +2. Such states weren't searched in full. A state's energy is its cell's less the perfect cell's, with its electrons exchanged at the valence band's top and no reservoir for its atoms. Its nearest atoms are in Å from its middle. An atom's moment is the spin in its share of the cell, which can be a neighbour's dangling bond's. A small v is a vacancy.", "notes_with_values_in_HSE06_unless_they_name_another_method": [], "band_gap_eV": {"HSE06": 3.2, "r2SCAN": 2.35}, "binding_energies": {"at_fixed_charge": [{"reaction": "Al_Ga(0) + Mn_Ga(+2) → Al_Ga–Mn_Ga(+2)", "binding_eV": {"HSE06": -0.04, "r2SCAN": -0.05, "r2SCAN_in_the_large_cell": -0.04}}, {"reaction": "Al_Ga(0) + Mn_Ga(+1) → Al_Ga–Mn_Ga(+1)", "binding_eV": {"HSE06": 0.03, "r2SCAN": 0.03, "r2SCAN_in_the_large_cell": 0.02}}, {"reaction": "Al_Ga(0) + Mn_Ga(0) → Al_Ga–Mn_Ga(0)", "binding_eV": {"HSE06": 0.04, "r2SCAN": 0.04, "r2SCAN_in_the_large_cell": 0.04}}, {"reaction": "Al_Ga(0) + Mn_Ga(-1) → Al_Ga–Mn_Ga(-1)", "binding_eV": {"HSE06": 0.04, "r2SCAN": 0.04, "r2SCAN_in_the_large_cell": 0.04}}], "by_fermi_level_in_HSE06": [{"fermi_level": "the valence band's top", "reaction": "Al_Ga(0) + Mn_Ga(+2) → Al_Ga–Mn_Ga(+2)", "binding_eV": {"HSE06": -0.04}}, {"fermi_level": "mid-gap", "reaction": "Al_Ga(0) + Mn_Ga(0) + e⁻ → Al_Ga–Mn_Ga(-1)", "binding_eV": {"HSE06": 0.04}}, {"fermi_level": "the conduction band's bottom", "reaction": "Al_Ga(0) + Mn_Ga(-1) → Al_Ga–Mn_Ga(-1)", "binding_eV": {"HSE06": 0.04}}], "between_neutral_defects_in_HSE06": {"binding_eV": {"HSE06": 0.04}, "with_their_carriers_in_the_crystal": []}}, "stable_charges_in_HSE06": [2, 1, 0, -1], "charge_transition_levels": [{"transition": "(+2/+1)", "above_valence_band_eV": {"HSE06": 0.36, "r2SCAN": 0.31, "r2SCAN_in_the_large_cell": 0.33}, "below_conduction_band_in_HSE06_eV": 2.83}, {"transition": "(+1/0)", "above_valence_band_eV": {"HSE06": 0.86, "r2SCAN": 0.8, "r2SCAN_in_the_large_cell": 0.79}, "below_conduction_band_in_HSE06_eV": 2.34}, {"transition": "(0/-1)", "above_valence_band_eV": {"HSE06": 1.6, "r2SCAN": 1.42, "r2SCAN_in_the_large_cell": 1.42}, "below_conduction_band_in_HSE06_eV": 1.6}], "parts_alone": {"Al_Ga": {"stable_charges_in_HSE06": [0], "charge_transition_levels": []}, "Mn_Ga": {"stable_charges_in_HSE06": [2, 1, 0, -1], "charge_transition_levels": [{"transition": "(+2/+1)", "above_valence_band_eV": {"HSE06": 0.44, "r2SCAN": 0.38, "r2SCAN_in_the_large_cell": 0.4}, "below_conduction_band_in_HSE06_eV": 2.76}, {"transition": "(+1/0)", "above_valence_band_eV": {"HSE06": 0.86, "r2SCAN": 0.81, "r2SCAN_in_the_large_cell": 0.8}, "below_conduction_band_in_HSE06_eV": 2.34}, {"transition": "(0/-1)", "above_valence_band_eV": {"HSE06": 1.6, "r2SCAN": 1.42, "r2SCAN_in_the_large_cell": 1.41}, "below_conduction_band_in_HSE06_eV": 1.6}]}}, "states": [{"method": "HSE06", "charge": 2, "stable_for_fermi_levels_eV": [0.0, 0.36], "net_spin_μB": 2, "structure": "One Al lies on a 4-fold site of Ga, with 4 N at 1.88 to 1.98 Å. One Mn lies on a 4-fold site of Ga, with 4 N at 1.80 to 1.82 Å. Those two atoms are 3.18 Å apart. Its largest moments, in μB, are 2.20 on Mn.", "energy_eV": {"HSE06": 3129.547}, "of_which_Kumagai_Oba_correction_eV": 0.594, "nearest_atoms": ["Al 0.81 -0.47 1.29", "Mn -0.81 0.47 -1.29", "N 0.66 -0.38 -1.88", "N -0.81 2.17 -1.87", "N -2.29 -0.38 -1.87", "N -0.78 0.45 0.54", "N 2.33 0.45 0.68", "N 0.78 -2.25 0.69", "N 0.77 -0.44 3.18"]}, {"method": "HSE06", "charge": 1, "stable_for_fermi_levels_eV": [0.36, 0.86], "net_spin_μB": 3, "structure": "One Mn lies on a 4-fold site of Ga, with 4 N at 1.87 to 1.92 Å. One Al lies on a 4-fold site of Ga, with 4 N at 1.89 to 1.90 Å. Those two atoms are 3.21 Å apart. Its largest moments, in μB, are 3.07 on Mn and -0.10 on N.", "energy_eV": {"HSE06": 3129.911}, "of_which_Kumagai_Oba_correction_eV": 0.138, "nearest_atoms": ["Mn 0.79 -1.40 -0.02", "Al -0.79 1.40 0.02", "N 2.34 -0.53 -0.60", "N 0.80 -1.41 1.86", "N -2.34 2.27 -0.61", "N 0.77 2.27 -0.61", "N -0.75 -0.40 -0.58", "N -0.78 1.37 1.91", "N 0.86 -3.22 -0.59"]}, {"method": "HSE06", "charge": 0, "stable_for_fermi_levels_eV": [0.86, 1.6], "net_spin_μB": 4, "structure": "One Mn lies on a 4-fold site of Ga, with 4 N at 1.95 to 2.01 Å. One Al lies on a 4-fold site of Ga, with 4 N at 1.87 to 1.90 Å. Those two atoms are 3.20 Å apart. Its largest moments, in μB, are 3.78 on Mn.", "energy_eV": {"HSE06": 3130.767}, "of_which_Kumagai_Oba_correction_eV": 0, "nearest_atoms": ["Mn 0.80 0.46 1.30", "Al -0.80 -0.46 -1.30", "N -0.82 -0.47 0.57", "N -2.35 0.45 -1.91", "N -0.79 -2.25 -1.91", "N 0.76 0.44 -1.89", "N 0.86 0.49 3.25", "N 2.40 -0.51 0.71", "N 0.77 2.35 0.70"]}, {"method": "HSE06", "charge": -1, "stable_for_fermi_levels_eV": [1.6, 3.2], "net_spin_μB": 5, "structure": "One Al lies on a 4-fold site of Ga, with 4 N at 1.85 to 1.91 Å. One Mn lies on a 4-fold site of Ga, with 4 N at 2.07 to 2.08 Å. Those two atoms are 3.17 Å apart. Its largest moments, in μB, are 4.54 on Mn.", "energy_eV": {"HSE06": 3132.364}, "of_which_Kumagai_Oba_correction_eV": 0.183, "nearest_atoms": ["Al 0.79 1.38 -0.01", "Mn -0.79 -1.38 0.01", "N -0.75 0.60 -0.66", "N 0.82 3.18 -0.61", "N 2.35 0.47 -0.62", "N 0.80 1.37 1.91", "N 0.90 -2.37 -0.67", "N -2.48 -2.36 -0.67", "N -0.80 -1.39 2.08"]}], "search": {"charges_tried": [-2, -1, 0, 1, 2, 3, 4], "r2SCAN_relaxations_in_the_small_cell": 330, "r2SCAN_relaxations_in_the_main_cell": 21, "HSE06_relaxations": 13}, "host_crystal": {"lattice": "relaxed in r²SCAN", "primitive_cell_Å": ["3.1830 0.0000 0.0000", "-1.5915 2.7566 0.0000", "0.0000 0.0000 5.1833"], "atoms_Å": ["Ga 0.0000 1.8377 0.0001", "Ga 1.5915 0.9189 2.5917", "N 0.0000 1.8377 1.9530", "N 1.5915 0.9189 4.5447"], "static_permittivity_in_r2SCAN_xx_yy_zz": [9.6, 9.6, 10.6], "supercells": {"small": {"atoms": 72, "nearest_image_Å": 9.9}, "main": {"atoms": 156, "nearest_image_Å": 12.6, "matrix": [[3, -1, 1], [-2, -3, 2], [1, -2, -2]], "k_point": [0.23, 0.27, 0.25]}, "large": {"atoms": 312, "nearest_image_Å": 16.4}}}, "run_times": ["search of many r²SCAN relaxations, four at a time, in the small cell, 9 runs (72 atoms): 638 to 2,180 s each on 16 vCPUs (AMD EPYC).", "r²SCAN relaxation, in the main cell, 26 runs: 49 to 493 s each on 8 vCPUs (AMD EPYC, Intel Xeon).", "HSE06 band edges, in the primitive cell (4 atoms): 11 s on 32 vCPUs (AMD EPYC).", "r²SCAN band edges, in the primitive cell, 2 runs (4 atoms): 6 to 9 s each on 32 vCPUs (AMD EPYC).", "HSE06 relaxation, in the main cell, 14 runs: 6 to 33 s each on one H100.", "r²SCAN relaxation, in the large cell: 58 s on 32 vCPUs (AMD EPYC).", "r²SCAN relaxation, in the large cell, 4 runs: 8 to 11 s each on one H100."]}